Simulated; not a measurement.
{"formula": "SrAgGe", "space_group": "P-6m2", "property": "plasma frequency and Fermi velocity", "method": {"name": "r²SCAN", "program": "The DFT code and BoltzTraP2 26.3.1", "known_error": "In our tests on 28 metals, its plasma frequencies missed the measured ones by 13% in the median and were mostly too high, most of all in the magnets Fe and FeSn, at 1.7 and 2.6 times the measured."}, "notes": ["BoltzTraP2 interpolated the bands from 216 irreducible k-points. The sums over the Fermi surface are at 300 K, without spin–orbit coupling. The plasma frequency is Drude's, unscreened. All electrons are taken to have one mean free path λ, which isn't calculated. Correlations that make electrons heavier are left out."], "caution": "The crystal's structure or ground state is in some doubt; see the notes after the results.", "structure": {"cell": {"a": 4.639, "c": 4}, "sites": [["Sr", "1a", 0, 0, 0], ["Ag", "1d", "1/3", "2/3", 0.5], ["Ge", "1f", "2/3", "1/3", 0.5]], "relaxed_in": "r²SCAN", "starting_structure": "a calculated one from the Alexandria database"}, "values": {"plasma_frequency_eV": 4.41, "rms_fermi_velocity_1e5_m_per_s": 7.08, "resistivity_times_mean_free_path_1e-16_ohm_m2": 19.3, "lowest_plasma_frequency_eV": 3.66, "highest_plasma_frequency_eV": 5.61, "resistivity_times_mean_free_path_along_best_axis_1e-16_ohm_m2": 12.1, "resistivity_times_mean_free_path_along_worst_axis_1e-16_ohm_m2": 27.6}, "ground_state": {"method": "r²SCAN", "program": "dft", "energy_above_hull_meV_per_atom": 31, "magnetic_order": "none"}, "notes_on_the_results": {"notes": ["The plasma frequency is 3.66 eV in the ab plane and 5.61 along c, with a root mean square of 4.41. On their own k-mesh, these sums have 0.37 states per eV and atom at the Fermi level.", "The resistivity times λ is 27.6 × 10⁻¹⁶ Ω m² in the ab plane and 12.1 along c, with a harmonic mean of 19.3.", "The remaining notes are on the crystal's structure and ground state.", "Another structure of this formula, one built by analogy with a form of EuAuGe, in space group Imm2, lies 27 meV per atom below the crystal."]}, "run_times": {"this_property": ["r²SCAN single point with band energies, 3 runs (3 atoms, 810 k-points): from 8 s (bands at 320 k-points) to 12 s (bands at 98 k-points) on 4 vCPUs, summing to 30 s.", "BoltzTraP2, band interpolation and Boltzmann transport, 2 runs (3 atoms): 8 s (4 bands, 98 irreducible k-points) and 8 s (3 bands, 216 irreducible k-points) on 4 vCPUs (AMD EPYC).", "Together these used 3.1 vCPU-minutes."]}}